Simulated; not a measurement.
{"formula": "Cu3POSe3", "space_group": "Cm", "property": "effective masses", "method": {"name": "r²SCAN without spin–orbit coupling or phonons, as the bare bands' conductivity masses, averaged over each edge's carriers at 300 K", "program": "The DFT code and BoltzTraP2 26.3.1"}, "notes": ["A carrier's mass is the harmonic mean over directions.", "The distance to the next band is the least at one k-point, among the states within 0.1 eV of the edge.", "Coordinates of k are in the reciprocal axes of the conventional cell.", "The remaining notes are on the crystal's structure and ground state.", "r²SCAN binds monovalent Cu in oxides too weakly against divalent Cu and the metal, by about 0.1 eV for each Cu atom in our test against measurement. So it makes Cu₂O unstable against CuO and Cu, though the real one is stable.", "r²SCAN puts Cu's and Ag's filled d levels too high, so such a compound's gap is typically 0.6 to 1.1 eV too narrow, and can close."], "caution": "Some of these results are doubtful; see the notes after them.", "values": {"electron_mass_mₑ": 0.26, "electron_masses_by_direction_mₑ": {"along b": 0.16, "at 8° from c": 0.3, "at 8° from the normal to the bc plane": 0.5}, "electron_density_of_states_mass_mₑ": 0.27, "effective_density_of_conduction_states_at_300_K_per_cm3": 3.6e+18, "conduction_bottom_at": "Γ", "distance_to_the_next_conduction_band_eV": 0.98, "hole_mass_mₑ": 0.66, "hole_masses_by_direction_mₑ": {"along b": 0.4, "at 20° from the normal to the bc plane": 0.7, "at 20° from c": 1.6}, "hole_density_of_states_mass_mₑ": 0.72, "effective_density_of_valence_states_at_300_K_per_cm3": 1.5e+19, "valence_top_at": "zone-boundary point k = (1, 0, −0.5)", "distance_to_the_next_valence_band_eV": 0.62}, "structure": {"cell": {"a": 8.215, "b": 7.454, "c": 6.353, "beta": 129.07}, "sites": [["Cu", "2a", 0, 0, 0], ["Cu", "4b", 0.1694, 0.282, 0.5932], ["P", "2a", 0.6441, 0, 0.1264], ["O", "2a", 0.5835, 0, 0.31], ["Se", "2a", 0.9981, 0, 0.364], ["Se", "4b", 0.0346, 0.264, 0.8372]], "relaxed_in": "r²SCAN", "starting_structure": "a calculated one from the Open Quantum Materials Database"}, "ground_state": {"method": "r²SCAN", "program": "dft", "energy_above_hull_meV_per_atom": 122, "magnetic_order": "none"}, "notes_on_the_results": {"notes": ["The gap of these bands, 0.49 eV, is well under HSE06's with spin–orbit coupling, 1.28, so a light band's mass is probably too light."], "on_the_method": {"known_error": "These bands' gap is far from HSE06's, which our tests don't cover, and a light band's mass can then be off by a factor of two or more."}}, "run_times": {"this_property": ["r²SCAN single point with band energies (8 atoms, 150 k-points, bands at 109 k-points): 36 s on 4 vCPUs (Intel Xeon).", "r²SCAN single point with band energies, 4 runs (8 atoms, 150 k-points): from 13 s (bands at 255 k-points) to 18 s (bands at 254 k-points) on 16 vCPUs (AMD EPYC), summing to 60 s.", "BoltzTraP2, band interpolation and Boltzmann transport (8 atoms, 2 bands, 582 irreducible k-points): 10 s on 4 vCPUs (AMD EPYC).", "Together these used 19 vCPU-minutes."]}}